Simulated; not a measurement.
{"material": "amorphous C₆₀H₄₀ at 2.391 g/cm³", "family": "covalent amorphous films", "design": {"base": "C", "second": "H", "second_percent": 40, "third": null, "third_percent": 0, "fourth": null, "fourth_percent": 0, "packing": 95}, "nominal_atomic_percent": {"C": 60.0, "H": 40.0}, "method": "One cell of this glass, which learned potentials quenched from the melt and DFT then relaxed. One cell's values scatter about the glass's. Springs hindered gas molecules from forming while it was hot, and where there is Si they also hinder any O from bonding to C or H. The density is an input. So fast a quench leaves far more dangling bonds than a real film has, and the composition may really crystallise or unmix. VASP then calculated the cells in r²SCAN+rVV10 at one k-point, without spin. A cell counts as relaxed if no force is over 0.15 eV/Å. A learned potential proposes how the ions follow a strain or a field, and directions in which it slides are pinned. That can leave one cell's modulus a fifth too high. The moduli are Voigt's averages, an upper bound. Neighbours are counted within 0.4 Å of the sum of their covalent radii but not across four-membered rings, and their means are over the atoms other than hydrogen. The mean bond length averages each kind of bond's median, and leaves out bonds to hydrogen. The formation energy is from the elements' crystals and molecules, whose runs had their own cutoff and k-meshes, with no correction. The electrons' responses are plain r²SCAN's. The spectrum is of independent electrons on a finer mesh, with the empty bands raised by HSE06's shift. The index is at 633 nm, from ε∞ in a finite field, with that spectrum's dispersion. A defect's absorption can pull a cell's index below √ε∞.", "check_against_measurements": {"summary": "Against measurements on deposited films, at their measured densities, this method's mean error, and its root-mean-square error in a change, were: Young's modulus 15% high and 31% (9 cases, and 4 with no value); index 31% high and 76% (10 cases, and 7 with no value); dielectric constant κ 4% low and 23% (13 cases, and 1 with no value). Over amorphous materials of all sorts, they were 1% high and 2% for 50 bond lengths, and 1% high and 13% for 53 coordination numbers. The index did no better than predicting no change. No formation energy or thermal conductivity was compared.", "properties": {"Young's modulus": {"bar": "missed, with an error in a change of 31%, against a bar of 22% and 143% for predicting no change", "least_change_taken_as_resolved": "37%"}, "dielectric constant κ": {"bar": "missed, with an error in a change of 23%, against a bar of 15% and 40% for predicting no change", "least_change_taken_as_resolved": "27%"}, "mean bond length": {"bar": "missed, with an error in a change of 2.7% among films, against a bar of 2% and 22% for predicting no change", "least_change_taken_as_resolved": "4%"}, "mean coordination number": {"bar": "missed, with an error in a change of 13% (15% among films), against a bar of 10% and 69% for predicting no change", "least_change_taken_as_resolved": "17%"}}, "failed": {"refractive index": "an error in a change of 76%, against a bar of 3.5% and 18% for predicting no change"}}, "atoms_in_the_cell": {"C": 84, "H": 56}, "density_g_per_cm3": 2.391, "youngs_modulus_gpa": 332.58, "mean_coordination": 3.714, "mean_bond_length_angstrom": 1.498, "formation_energy_ev_per_atom": 0.232, "pressure_gpa": 22.685, "bulk_modulus_gpa": 226.45, "shear_modulus_gpa": 132.479, "hse06_gap_between_levels_at_gamma_ev": 0.615, "failures": ["It gave no response to a field. Its gap in r²SCAN is under 0.25 eV, which is too narrow for a finite field."], "structure_from_the_learned_potential": {"cubic_cell_side_angstrom": 9.045, "positions_angstrom": {"C": [[8.177, 8.608, 7.672], [2.613, 2.01, 6.315], [4.409, 0.807, 0.113], [8.428, 1.812, 0.538], [1.266, 1.895, 5.707], [1.308, 7.307, 3.665], [5.985, 2.339, 1.206], [7.944, 1.674, 3.687], [6.115, 3.206, 2.436], [4.969, 7.956, 4.729], [8.9, 6.636, 1.757], [7.465, 7.398, 3.998], [0.42, 7.769, 2.588], [0.003, 2.905, 1.484], [6.005, 4.777, 4.826], [5.668, 2.503, 3.743], [1.968, 6.464, 6.414], [3.466, 8.906, 0.287], [8.475, 0.956, 7.154], [2.729, 8.303, 8.248], [0.791, 2.699, 4.749], [2.329, 1.812, 1.789], [7.35, 2.856, 5.701], [4.137, 2.241, 3.519], [3.87, 5.967, 8.472], [2.659, 6.873, 8.608], [0.495, 0.721, 6.121], [8.321, 7.05, 0.527], [8.323, 8.341, 0.064], [5.848, 4.055, 8.048], [7.367, 8.853, 2.107], [3.608, 7.259, 4.756], [2.882, 7.373, 6.049], [7.615, 5.969, 8.892], [2.909, 5.431, 1.433], [3.754, 2.251, 2.053], [0.138, 1.754, 8.253], [6.45, 5.614, 5.994], [6.538, 1.222, 3.98], [8.305, 6.544, 4.768], [3.234, 8.484, 6.897], [0.618, 6.482, 4.573], [5.534, 6.768, 2.585], [3.204, 3.245, 4.159], [5.977, 3.305, 5.051], [6.206, 1.73, 7.76], [6.209, 0.135, 3.01], [3.062, 4.774, 0.066], [8.477, 0.387, 1.135], [1.376, 2.892, 2.163], [1.908, 0.592, 2.513], [4.427, 5.751, 7.132], [9.02, 5.337, 2.141], [6.228, 6.339, 8.385], [4.779, 1.737, 1.111], [7.712, 4.62, 0.394], [4.548, 0.145, 6.764], [3.461, 7.949, 1.439], [1.68, 3.288, 3.718], [1.781, 4.737, 8.288], [1.487, 5.59, 5.362], [4.884, 2.846, 5.978], [8.575, 4.235, 1.371], [2.617, 7.646, 3.703], [0.806, 8.957, 1.752], [8.121, 8.02, 3.009], [5.219, 2.861, 7.438], [1.612, 6.185, 7.823], [2.545, 6.831, 1.042], [5.977, 7.76, 3.658], [6.62, 0.58, 5.431], [6.964, 2.256, 0.078], [7.172, 3.643, 8.566], [4.9, 7.365, 1.338], [5.819, 5.34, 7.326], [7.893, 5.852, 5.974], [3.039, 8.618, 2.711], [3.414, 3.137, 5.664], [3.28, 0.712, 6.161], [8.359, 2.811, 4.548], [5.024, 6.479, 0.178], [7.169, 1.553, 6.532], [5.291, 0.568, 7.997], [5.391, 8.823, 5.663]], "H": [[7.414, 8.897, 5.269], [6.65, 5.019, 3.986], [8.506, 4.987, 6.168], [5.885, 8.757, 8.298], [3.921, 1.297, 3.978], [0.104, 0.19, 5.26], [3.877, 5.137, 6.462], [0.945, 4.424, 8.898], [6.063, 6.608, 5.782], [8.149, 5.78, 7.965], [1.79, 3.748, 1.671], [6.389, 6.175, 2.256], [7.639, 3.653, 6.343], [7.894, 3.557, 7.76], [5.317, 4.265, 8.983], [1.486, 4.339, 3.681], [6.867, 8.203, 1.414], [5.007, 5.072, 4.531], [1.096, 1.268, 8.42], [3.889, 0.093, 3.097], [1.86, 4.044, 7.462], [4.295, 2.653, 7.969], [4.852, 6.061, 3.028], [3.59, 4.219, 3.843], [5.45, 4.067, 2.297], [1.588, 0.865, 3.518], [8.21, 3.753, 4.014], [8.884, 7.944, 7.168], [7.233, 8.288, 7.245], [4.524, 6.725, 6.691], [6.339, 7.282, 7.855], [3.863, 5.345, 1.935], [0.407, 5.158, 3.093], [4.906, 1.803, 5.728], [5.342, 0.396, 2.446], [1.312, 8.65, 0.859], [8.637, 0.857, 3.801], [1.68, 8.635, 8.269], [1.183, 0.008, 6.545], [3.243, 0.444, 5.117], [2.243, 1.677, 0.714], [2.158, 5.08, 2.111], [5.502, 8.224, 1.072], [8.054, 1.994, 2.652], [3.822, 6.194, 4.633], [1.036, 4.674, 5.713], [0.389, 2.744, 7.899], [7.084, 3.641, 2.548], [2.499, 2.236, 7.379], [8.153, 6.572, 6.733], [3.752, 3.316, 1.817], [0.649, 6.576, 8.11], [3.584, 3.83, 0.077], [3.047, 4.028, 6.135], [2.323, 5.321, 4.732], [1.538, 6.984, 1.301]]}}, "structure_relaxed_by_dft": {"cubic_cell_side_angstrom": 9.045, "positions_angstrom": {"C": [[8.191, 8.598, 7.671], [2.606, 2.02, 6.324], [4.389, 0.827, 0.098], [8.419, 1.812, 0.539], [1.258, 1.911, 5.726], [1.303, 7.278, 3.645], [5.979, 2.349, 1.204], [7.931, 1.666, 3.675], [6.104, 3.22, 2.436], [4.963, 7.939, 4.727], [8.918, 6.642, 1.744], [7.459, 7.388, 4.0], [0.412, 7.762, 2.582], [0.007, 2.92, 1.493], [6.012, 4.777, 4.827], [5.659, 2.504, 3.746], [1.941, 6.47, 6.421], [3.461, 8.909, 0.273], [8.468, 0.954, 7.16], [2.721, 8.297, 8.24], [0.79, 2.698, 4.756], [2.325, 1.82, 1.798], [7.351, 2.85, 5.694], [4.134, 2.244, 3.529], [3.839, 5.964, 8.453], [2.626, 6.868, 8.606], [0.487, 0.733, 6.132], [8.307, 7.046, 0.532], [8.302, 8.337, 0.073], [5.844, 4.078, 8.067], [7.351, 8.849, 2.108], [3.593, 7.241, 4.749], [2.858, 7.368, 6.047], [7.617, 5.955, 8.906], [2.977, 5.413, 1.42], [3.754, 2.253, 2.06], [0.135, 1.747, 8.262], [6.449, 5.611, 6.0], [6.528, 1.222, 3.981], [8.306, 6.507, 4.759], [3.232, 8.472, 6.893], [0.606, 6.428, 4.538], [5.516, 6.765, 2.565], [3.204, 3.254, 4.168], [5.981, 3.306, 5.047], [6.2, 1.744, 7.764], [6.202, 0.129, 3.019], [3.067, 4.756, 0.046], [8.464, 0.385, 1.139], [1.383, 2.902, 2.193], [1.895, 0.598, 2.523], [4.407, 5.757, 7.111], [0.071, 5.347, 2.098], [6.188, 6.383, 8.38], [4.781, 1.728, 1.114], [7.724, 4.633, 0.396], [4.538, 0.134, 6.755], [3.449, 7.967, 1.445], [1.682, 3.292, 3.736], [1.771, 4.724, 8.273], [1.483, 5.578, 5.365], [4.887, 2.861, 5.984], [8.582, 4.242, 1.386], [2.604, 7.63, 3.697], [0.802, 8.956, 1.755], [8.112, 8.022, 3.027], [5.223, 2.88, 7.449], [1.57, 6.182, 7.833], [2.561, 6.815, 1.052], [5.968, 7.743, 3.653], [6.615, 0.575, 5.433], [6.966, 2.265, 0.079], [7.181, 3.65, 8.561], [4.882, 7.411, 1.337], [5.803, 5.361, 7.331], [7.899, 5.843, 5.985], [3.021, 8.623, 2.723], [3.416, 3.142, 5.671], [3.268, 0.716, 6.171], [8.358, 2.801, 4.538], [4.987, 6.57, 0.126], [7.163, 1.55, 6.536], [5.281, 0.579, 7.982], [5.384, 8.81, 5.657]], "H": [[7.415, 8.899, 5.261], [6.659, 5.031, 3.987], [8.523, 4.988, 6.204], [5.863, 8.761, 8.305], [3.921, 1.296, 3.982], [0.093, 0.2, 5.266], [3.874, 5.139, 6.426], [0.928, 4.38, 8.858], [6.075, 6.602, 5.774], [8.061, 5.79, 7.931], [1.797, 3.757, 1.696], [6.368, 6.17, 2.222], [7.637, 3.653, 6.336], [7.898, 3.555, 7.755], [5.307, 4.279, 8.999], [1.47, 4.341, 3.724], [6.871, 8.162, 1.44], [5.015, 5.073, 4.526], [1.09, 1.252, 8.431], [3.873, 0.084, 3.128], [1.862, 4.048, 7.43], [4.295, 2.658, 7.971], [4.835, 6.056, 3.013], [3.585, 4.23, 3.843], [5.443, 4.094, 2.319], [1.578, 0.874, 3.531], [8.215, 3.749, 4.003], [8.938, 7.954, 7.2], [7.264, 8.252, 7.217], [4.522, 6.726, 6.668], [6.422, 7.308, 7.869], [3.971, 5.337, 1.833], [0.743, 5.182, 2.893], [4.911, 1.817, 5.762], [5.324, 0.37, 2.461], [1.32, 8.639, 0.872], [8.615, 0.835, 3.79], [1.684, 8.668, 8.269], [1.186, 0.028, 6.551], [3.242, 0.476, 5.12], [2.231, 1.684, 0.723], [2.32, 5.037, 2.178], [5.473, 8.284, 1.109], [8.004, 1.969, 2.643], [3.807, 6.175, 4.628], [1.034, 4.664, 5.734], [0.398, 2.734, 7.898], [7.079, 3.643, 2.556], [2.485, 2.251, 7.391], [8.139, 6.585, 6.731], [3.763, 3.319, 1.835], [0.594, 6.542, 8.109], [3.567, 3.796, 0.04], [3.034, 4.032, 6.137], [2.341, 5.303, 4.763], [1.563, 6.928, 1.358]]}}, "run_times": ["melt and quenches on learned NEPs in LAMMPS, and an anneal on PET-MAD-S 1.6, 6 runs (140 atoms): 7,006 to 9,733 s each on 4 vCPUs (AMD EPYC).", "r²SCAN+rVV10 relaxation in VASP, 6 runs (140 atoms): 397 to 956 s each on 16 vCPUs (AMD EPYC, Intel Xeon).", "r²SCAN response to a field in VASP (140 atoms): 949 s on 16 vCPUs (AMD EPYC).", "r²SCAN+rVV10 force constants in VASP (140 atoms): 377 s on 16 vCPUs (AMD EPYC).", "r²SCAN+rVV10 elastic constants in VASP, 6 runs (140 atoms): 523 to 1,355 s each on 16 vCPUs (AMD EPYC, Intel Xeon).", "HSE06 levels in VASP, 4 runs (140 atoms): 63 to 524 s each on 16 vCPUs (AMD EPYC, Intel Xeon).", "r²SCAN optical spectrum in VASP, 4 runs (140 atoms): 354 to 544 s each on 16 vCPUs (AMD EPYC).", "r²SCAN response to a field in VASP, with no result, 3 runs: 41 to 69 s each on 16 vCPUs (AMD EPYC, Intel Xeon)."]}